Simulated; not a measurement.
{"formula": "CaBi2Ta2O9", "space_group": "Cmc2_1", "property": "electronic permittivity and Born charges", "method": {"name": "HSE06 perturbation theory, with the ions held, on the structure from r²SCAN", "program": "dft", "known_error": "In our tests of HSE06 on 19 crystals without moments, the electronic permittivity was typically 2% from the measured one, and at worst 35% too low."}, "notes": ["Those differ slightly, which adds to the error of any difference between the runs, and can by itself fail a check.", "The indices and the reflectance, at normal incidence, hold well below the gap and above the vibrations, and the polarisability is by Clausius and Mossotti's relation. A single permittivity is a mean over directions, and the single index and the reflectance follow from the mean electronic permittivity. The principal indices are listed lowest first, and the birefringence is their spread.", "Tensors have x along a and y in the plane of a and b, and a Born tensor is that of the atom at its site's listed position, with a row for each direction of the field. An element's sites are numbered in the structure's order.", "The structure's stability wasn't tested in HSE06.", "The values leave out spin–orbit coupling.", "The remaining notes are on the crystal's structure and ground state.", "With spin–orbit coupling a gap in r²SCAN is usually too narrow, so it needn't be nearer the real one than the gap without."], "caution": "Some of these results are doubtful; see the notes after them.", "structure": {"cell": {"a": 25.101, "b": 5.435, "c": 5.491}, "sites": [["Ca", "4a", 0, 0.2447, 0], ["Bi", "8b", 0.1989, 0.2213, 0.0418], ["Ta", "8b", 0.0815, 0.2525, 0.4659], ["O", "4a", 0, 0.3274, 0.4297], ["O", "8b", 0.0615, 0.0371, 0.7342], ["O", "8b", 0.0858, 0.4483, 0.1515], ["O", "8b", 0.1543, 0.1722, 0.4522], ["O", "8b", 0.251, 0.484, 0.2635]], "relaxed_in": "r²SCAN", "starting_structure": "a measured one from the Crystallography Open Database"}, "values": {"electronic_permittivity": 4.88, "refractive_index": 2.21, "principal_refractive_indices": [2.2, 2.207, 2.223], "birefringence": 0.023, "reflectance_below_the_gap": 0.142, "electronic_polarisability_Å3_per_formula_unit": 25.2, "electronic_permittivity_tensor": [[4.84, 0, 0], [0, 4.94, 0], [0, 0, 4.87]], "born_charges_e": [{"site": "Ca", "mean": 2.5, "tensor": [[2.61, 0, 0], [0, 2.47, 0.04], [0, 0.24, 2.42]]}, {"site": "Bi", "mean": 4.5, "tensor": [[4.02, 0.87, -0.36], [0.52, 4.73, 0.27], [-0.08, 0.41, 4.75]]}, {"site": "Ta", "mean": 7.3, "tensor": [[7.51, -0.58, -0.31], [-0.11, 7.43, -0.55], [-0.17, 0.61, 6.96]]}, {"site": "O1", "mean": -3.05, "tensor": [[-5.17, 0, 0], [0, -2.05, 0.06], [0, -0.14, -1.94]]}, {"site": "O2", "mean": -2.84, "tensor": [[-1.83, -0.16, 0.3], [-0.11, -3.29, 1.59], [0.25, 1.67, -3.4]]}, {"site": "O3", "mean": -2.98, "tensor": [[-1.73, -0.02, 0.11], [0.04, -3.81, 2.04], [-0.12, 2.04, -3.4]]}, {"site": "O4", "mean": -2.94, "tensor": [[-4.34, 1.24, 0.56], [1.22, -2.33, 0.25], [0.29, 0.31, -2.15]]}, {"site": "O5", "mean": -2.76, "tensor": [[-2.36, -0.21, -0.3], [-0.49, -2.94, -0.16], [-0.27, 0.28, -2.99]]}]}, "ground_state": {"method": "r²SCAN", "program": "dft", "energy_above_hull_meV_per_atom": 0, "magnetic_order": "none"}, "notes_on_the_results": {"notes": ["The field's k-mesh was a little too coarse. So HSE06's response is corrected by two thirds of the change that r²SCAN shows from that mesh to a converged one, since HSE06's electronic permittivity changed by about that share in our tests. Uncorrected, the mean electronic permittivity is 4.83.", "The remaining notes are on the crystal's structure and ground state.", "Learned potentials relaxed some other structures of this formula and put them higher, and DFT didn't calculate them, so one may still be lower.", "Without spin–orbit coupling, a wide gap in r²SCAN of an oxide of Bi is typically within about 10% of the measured edge of absorption."]}, "run_times": {"this_property": ["HSE06 single point (28 atoms, 9 k-points): 27 s on 16 vCPUs (AMD EPYC).", "HSE06 DFPT permittivity and Born charges with their ground state (28 atoms, 9 k-points): 10 min on 16 vCPUs (AMD EPYC).", "r²SCAN DFPT permittivity and Born charges with their ground state (28 atoms, 9 k-points): 91 s on 16 vCPUs (AMD EPYC).", "r²SCAN DFPT permittivity and Born charges with their ground state (28 atoms, 36 k-points, further k-points of its own for the field's response): 3.2 min on 4 vCPUs (Intel Xeon Platinum 8488C).", "Together these used 3.5 vCPU-hours."]}}